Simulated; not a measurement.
{"formula": "ScPtGa4", "space_group": "Cmcm", "property": "plasma frequency and Fermi velocity", "method": {"name": "r²SCAN", "program": "The DFT code and BoltzTraP2 26.3.1", "known_error": "In our tests on 28 metals, its plasma frequencies missed the measured ones by 13% in the median and were mostly too high, most of all in the magnets Fe and FeSn, at 1.7 and 2.6 times the measured."}, "notes": ["BoltzTraP2 interpolated the bands from 3312 irreducible k-points. The sums over the Fermi surface are at 300 K, without spin–orbit coupling. The plasma frequency is Drude's, unscreened. All electrons are taken to have one mean free path λ, which isn't calculated. Correlations that make electrons heavier are left out."], "values": {"plasma_frequency_eV": 4.45, "rms_fermi_velocity_1e5_m_per_s": 7.07, "resistivity_times_mean_free_path_1e-16_ohm_m2": 18.5, "lowest_plasma_frequency_eV": 3.5, "highest_plasma_frequency_eV": 5.52, "resistivity_times_mean_free_path_along_best_axis_1e-16_ohm_m2": 12.2, "resistivity_times_mean_free_path_along_worst_axis_1e-16_ohm_m2": 28.9}, "structure": {"cell": {"a": 4.122, "b": 14.848, "c": 6.745}, "sites": [["Sc", "4c", 0, 0.3711, 0.25], ["Pt", "4c", 0, 0.7217, 0.25], ["Ga", "4a", 0, 0, 0], ["Ga", "4c", 0, 0.5545, 0.25], ["Ga", "8f", 0, 0.1749, 0.0463]], "relaxed_in": "r²SCAN", "starting_structure": "a calculated one from the Alexandria database"}, "ground_state": {"method": "r²SCAN", "program": "dft", "energy_above_hull_meV_per_atom": 56, "magnetic_order": "none"}, "notes_on_the_results": {"notes": ["The plasma frequency is 5.52 eV along a, 4.09 along c and 3.50 along b, with a root mean square of 4.45. On their own k-mesh, these sums have 0.26 states per eV and atom at the Fermi level.", "The resistivity times λ is 12.2 × 10⁻¹⁶ Ω m² along a, 21.9 along c and 28.9 along b, with a harmonic mean of 18.5.", "The remaining notes are on the crystal's structure and ground state.", "The crystal's relaxation began in space group P2_1/m with 12 atoms in the primitive cell, and ended within 0.03 Å of the higher symmetry of space group Cmcm."]}, "run_times": {"this_property": ["r²SCAN single point with band energies, 10 runs (12 atoms, 240 k-points): from 12 s (bands at 201 k-points) to 50 s (bands at 1,656 k-points) on 16 vCPUs (AMD EPYC), summing to 4.5 min.", "BoltzTraP2, band interpolation and Boltzmann transport, 4 runs (12 atoms, 6 bands): from 6 s (83 irreducible k-points) to 14 s (1,224 irreducible k-points) on 4 vCPUs (AMD EPYC), summing to 36 s.", "BoltzTraP2, band interpolation and Boltzmann transport (12 atoms, 6 bands, 3,312 irreducible k-points): 38 s on 32 vCPUs (Intel Xeon).", "Together these used 95 vCPU-minutes."]}}